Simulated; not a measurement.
{"formula": "CH5B9Br5Cs", "space_group": "P4/nmm", "property": "surface energy and band edges", "of": {"face": "(1 0 0)", "termination": "H, with 2 Br at 0.19 Å and B at 1.09 Å beneath it as cut"}, "method": {"name": "r²SCAN+rVV10 on a slab, with HSE06 for the band edges that are marked so", "program": "dft", "known_error": "In our tests on ten faces, ionisation energies were on average 0.4 eV off in HSE06 and 0.8 in r²SCAN, and up to 1.1 and 1.7 too low (MgO), and seven faces' affinities 0.3 and 0.4 eV off on average, and up to 0.9 and 1.2; the surface energy is untested."}, "notes": ["Layers, chains or molecules can stay where the learned potential left them, with forces under the limit, so the outer atoms' moves are unsure.", "The cut isn't flat, but goes round some atoms.", "The cut breaks 6.9 Cs–Br (3.79 to 4.19 Å) bonds per nm², for the two new faces together.", "The slab is bare and stoichiometric. A learned potential (PET-OMat) chose its cut and starting positions, from which r²SCAN+rVV10 relaxed it, with its middle held. A reconstruction may have been missed.", "The remaining notes are on the crystal's structure and ground state.", "The gap in r²SCAN+rVV10 is typically 20 to 30% too narrow, by our tests."], "structure": {"origin_choice": 2, "cell": {"a": 8.376, "c": 10.393}, "sites": [["Cs", "2a", 0.75, 0.25, 0], ["B", "2c", 0.25, 0.25, 0.1943], ["B", "8i", 0.25, 0.0943, 0.4428], ["B", "8j", 0.1407, 0.1407, 0.2979], ["C", "2c", 0.25, 0.25, 0.5313], ["H", "2c", 0.25, 0.25, 0.6348], ["H", "8i", 0.25, 0.5356, 0.4875], ["Br", "2c", 0.25, 0.25, 0.0078], ["Br", "8j", 0.0134, 0.0134, 0.773]], "relaxed_in": "r²SCAN+rVV10", "starting_structure": "a measured one from the Crystallography Open Database", "slab": {"atoms": 126, "thickness_A": 25.1, "surface_cell": {"a": 8.38, "b": 10.39, "gamma": 90.0}}}, "values": {"surface_energy_J_per_m2": 0.14, "ionisation_energy_eV": 6.85, "electron_affinity_eV": 3.09, "ionisation_energy_hse06_eV": 7.32, "electron_affinity_hse06_eV": 2.81, "gap_at_face_eV": 3.76, "tensile_surface_stress_averaged_over_directions_N_per_m": 0.0, "outer_atoms_move_out_from_slab_middle_A": {"H": 0.11}}, "ground_state": {"method": "r²SCAN+rVV10", "program": "dft", "energy_above_hull_meV_per_atom": 52, "magnetic_order": "none"}, "run_times": {"this_property": ["The learned potential PET-OMat, first guess at the structure, which DFT may not use (42 atoms): 10 s on 4 vCPUs (AMD EPYC).", "The learned potential PET-OMat, screening and relaxations of candidate slabs, 4 runs: from 3.5 min (at most 128 atoms, 1 face) to 15 min (at most 128 atoms, 10 faces) on 16 vCPUs, summing to 33 min.", "r²SCAN+rVV10 relaxation in a fixed cell, 8 runs (4 k-points, cell with vacuum): from 26 s (84 atoms, 5 steps) to 54 s (126 atoms, 6 steps) on 16 vCPUs (AMD EPYC), summing to 5.3 min.", "r²SCAN+rVV10 single point, 13 runs: from 9 s (42 atoms, 24 k-points) to 39 s (126 atoms, 6 k-points, cell with vacuum) on 16 vCPUs (AMD EPYC), summing to 5.1 min.", "r²SCAN+rVV10 single point (42 atoms, 18 k-points): 19 s on 4 vCPUs (AMD EPYC).", "r²SCAN+rVV10 single point (42 atoms, 3×3×3 k-mesh): 9 s on 16 vCPUs (AMD EPYC).", "r²SCAN+rVV10 single point with band energies, 5 runs: from 7 s (42 atoms, 18 k-points, bands at 1 k-point) to 89 s (126 atoms, 6 k-points, bands at 14 k-points, cell with vacuum) on 16 vCPUs (AMD EPYC), summing to 4.7 min.", "r²SCAN+rVV10 single point with band energies (42 atoms, 8 k-points, bands at 1 k-point): 19 s on 4 vCPUs (AMD EPYC).", "HSE06 single point with band energies (42 atoms, 8 k-points, bands at 1 k-point): 20 s on 16 vCPUs (AMD EPYC).", "HSE06 single point, 4 runs (84 atoms, cell with vacuum): from 54 s (2 k-points) to 87 s (4 k-points) on 16 vCPUs (AMD EPYC), summing to 4.8 min.", "Together these used 14 vCPU-hours.", "These runs were for 4 cuts of its faces together."]}}